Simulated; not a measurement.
{"formula": "KCa(CO3)2", "space_group": "C2/c", "property": "band gap", "method": {"name": "HSE06, without phonons or spin–orbit coupling", "program": "dft", "known_error": "In our tests HSE06 and r²SCAN disagreed on which magnets are half-metals, as on Co₂MnSi and Co₂FeSi, and we have no test of one spin's gap against measurement."}, "notes": ["HSE06 exaggerates a metal's splitting of the spins, and can make a half-metal of one that really has no such gap, or no moments.", "The calculation keeps the crystal's symmetry, so it could miss a gap that needs orbitals or charges to order, or atoms to pair.", "The remaining notes are on the crystal's structure and ground state.", "r²SCAN can give a metal moments that are too large, or that the real one lacks, and can choose the wrong order."], "caution": "The crystal's structure or ground state is in some doubt; see the notes after the results.", "structure": {"cell": {"a": 8.456, "b": 9.924, "c": 6.955, "beta": 110.5}, "sites": [["K", "4e", 0, 0.1326, 0.25], ["Ca", "4e", 0, 0.5991, 0.25], ["C", "8f", 0.2347, 0.377, 0.2571], ["O", "8f", 0.0925, 0.3807, 0.1074], ["O", "8f", 0.178, 0.2303, 0.7057], ["O", "8f", 0.2189, 0.0192, 0.6297]], "relaxed_in": "r²SCAN", "starting_structure": "a calculated one from the Alexandria database"}, "values": {"band_gap_eV": 0.0, "gap_of_one_spin_eV": 7.67, "sizes_of_the_largest_moments_within_atomic_spheres_μB": {"O": 0.12}}, "ground_state": {"method": "r²SCAN", "program": "dft", "energy_above_hull_meV_per_atom": 61, "band_gap_eV": 0.0, "magnetic_order": "ferromagnetic", "kind_of_order_is_decided_in_this_method": false}, "notes_on_the_results": {"notes": ["It is a half-metal in HSE06: the majority spin has a gap of 7.67 eV, with the Fermi level about 1.1 eV above the gap's lower edge.", "In r²SCAN it is a half-metal too.", "The remaining notes are on the crystal's structure and ground state.", "The magnetic order is undecided, since a rougher run with opposed spins, which are slight within the atomic spheres, ended near or below parallel spins and wasn't followed up.", "The crystal's carriers and moments are those of holes in its anions' p bands. A functional without exact exchange spreads such holes too far, and so can a hybrid on the same symmetric structure. A real crystal would probably trap them, on single anions or in bonds between two, and not be a magnetic metal."]}, "run_times": {"this_property": ["HSE06 single point with band energies (20 atoms, 63 k-points, bands at 11 k-points, spin-polarised): 90 s on 16 vCPUs (Intel Xeon)."]}}